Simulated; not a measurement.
{"formula": "PdAuTeO6", "space_group": "C2/c", "property": "band gap and magnetic moments under pressure", "method": {"name": "r²SCAN, from cells of slightly less and more volume with the shape and atoms relaxed, at 0 K", "program": "dft", "known_error": "In our tests of r²SCAN on nine mostly stiff crystals without moments, the gap's dE/d ln V was on average 1.0 eV from the measured one and its dE/dP 7 meV per GPa, though a soft crystal's error per GPa can be many times that, and those tests say nothing of a magnet's slopes."}, "notes": ["The slopes leave out spin–orbit coupling, which can change them.", "The remaining notes are on the crystal's structure and ground state.", "r²SCAN can choose the wrong magnetic order, or give one to a crystal that really has none."], "caution": "Some of these results are doubtful; see the notes after them.", "structure": {"cell": {"a": 5.094, "b": 9.191, "c": 9.672, "beta": 94.94}, "sites": [["Pd", "4e", 0, 0.3735, 0.25], ["Au", "4a", 0, 0, 0], ["Te", "4e", 0, 0.7044, 0.25], ["O", "8f", 0.1571, 0.4592, 0.8616], ["O", "8f", 0.19, 0.1462, 0.8661], ["O", "8f", 0.2039, 0.2213, 0.357]], "relaxed_in": "r²SCAN", "starting_structure": "a calculated one from the Alexandria database"}, "values": {"gap_slope_with_pressure_meV_per_GPa": 2.7, "gap_slope_with_log_volume_eV": -0.29, "least_direct_gap_slope_with_log_volume_eV": -0.64, "log_moment_slope_with_log_volume": 0.22, "hydrostatic_bulk_modulus_GPa": 106}, "ground_state": {"method": "r²SCAN", "program": "dft", "energy_above_hull_meV_per_atom": 55, "band_gap_eV": 0.29, "band_gap_with_spin_orbit_eV": 0.23, "magnetic_order": "antiferromagnetic", "kind_of_order_is_decided_in_this_method": false}, "notes_on_the_results": {"notes": ["With 1% less and more volume (steps of 0.01 in ln V), and the shape and atoms relaxed, in the same magnetic order, the pressure changes by +1.09 and −1.03 GPa, which is a bulk modulus of 106 GPa. Each 1% of volume changes a by 0.11%, b by 0.20% and c by 0.72%, and the angles too.", "The r²SCAN gap changes by +3 meV when squeezed and by −3 meV when stretched, so dE/d ln V is −0.29 eV and dE/dP is 2.7 meV per GPa.", "The least direct gap changes by +6 meV when squeezed and by −7 meV when stretched, so its dE/d ln V is −0.64 eV and its dE/dP is 6.1 meV per GPa.", "The integral of the spin density's size, which is 0.09 μB per atom, changes by −0.21% when squeezed and by +0.23% when stretched, so d ln m/d ln V is 0.22.", "A slope of under 1 eV in the volume is within the method's error, so even its sign is unsure.", "The remaining notes are on the crystal's structure and ground state.", "The crystal's relaxation began in space group P-31c with 18 atoms in the primitive cell, and didn't keep that symmetry.", "The magnetic order is undecided, since the states that were compared may fill their orbitals differently.", "Against the structure on which the magnetic orders were first compared, the lowest one's relaxation strains the crystal by up to 4.8% and shifts atoms by up to 0.40 Å.", "The ground state's band edges weren't searched for again with spin–orbit coupling, so its gap with that may be too wide.", "Without a U, the gap in r²SCAN of a compound with moments on an open d shell can be several times too narrow."]}, "run_times": {"this_property": ["r²SCAN relaxation in a fixed cell, 7 runs (36 atoms, 90 k-points, spin-polarised): from 53 s (1 step) to 2.0 min (5 steps) on 16 vCPUs (AMD EPYC), summing to 10 min.", "r²SCAN single point with band energies, 3 runs (36 atoms, 90 k-points, bands at 125 k-points, spin-polarised): 79 to 95 s each on 16 vCPUs (AMD EPYC), summing to 4.5 min.", "Together these used 3.9 vCPU-hours."]}}